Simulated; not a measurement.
{"series": "A molecule parts over two of the surface's atoms (the proton's relay: H₂O; the surface: GaN(10-10), with one NH₂ on each top Ga and one H on each top N; the atoms to which its halves are drawn: Ga and NH)", "what_changes": "the etchant", "about": "These values are gathered from the members' own records, and the series may have further members that aren't given here. A pair of members is compared in the methods that have both. The methods disagree on it if two put it in opposite orders, each by more than any stated margin, and it's otherwise too close to tell if one is within that margin. Signs are counted likewise. A percentage is null where the mean size is within the margin. Agreement between methods doesn't show that they're right.", "quantities": [{"quantity": "the reaction energy, in eV", "methods_and_checks": ["Plane-wave PAW DFT on slabs in VASP 6.6.1, with no zero-point terms. A learned potential proposed the structures, r²SCAN+rVV10 converged them, and any other method is a single point on those. This sort of step hasn't been checked against measurements. Where 17 saddles from the same search were set against experiments, mostly for small molecules on silicon and metals, r²SCAN+rVV10's energy from the gas was off by 0.38 eV on average (70% of their mean size), and too low in 16. These checks, and any counts of repeated searches, are from calculations in our DFT code, another code. The quickest 26 of 28 steps that were searched afresh in both codes had the same sort of outcome, though in one a search found only a part of the path. Their r²SCAN+rVV10 barriers and other energies differed by a mean 0.018 eV (under 2%), and by at most 0.05 eV but for two reaction energies (0.13 and 0.28 eV), whose searches probably found different products. The other 2 weren't compared. RPBE has no dispersion term, so can put a state that dispersion binds, as it does a large adsorbed molecule, far too high. The methods' agreement is therefore also counted without it."], "members": [{"member": "HCl", "r²SCAN+rVV10": 0.87, "HSE06-D3(BJ)": 0.86, "rev-vdW-DF2": 0.92, "RPBE": 1.58}, {"member": "HF", "note": "Its own record lists a doubt. It's to the lowest product found, which is at another bond or site than the path. The path's own is +1.53 eV in r²SCAN+rVV10.", "r²SCAN+rVV10": 0.74, "HSE06-D3(BJ)": 0.91, "rev-vdW-DF2": 0.88, "RPBE": 1.4}], "agreement": {"margin": 0.03, "all methods but RPBE": {"on_each_member's_sign": {"agree": 2, "disagree": 0}, "on_each_pair's_order": {"agree": 0, "disagree": 1}}, "all methods": {"on_each_member's_sign": {"agree": 2, "disagree": 0}, "on_each_pair's_order": {"agree": 0, "disagree": 1}}, "HSE06-D3(BJ) against r²SCAN+rVV10": {"on_each_member's_sign": {"agree": 2, "disagree": 0}, "on_each_pair's_order": {"agree": 0, "disagree": 1}, "mean_difference": 0.08, "mean_absolute_difference_as_percent_of_the_mean_size": 11.2, "mean_absolute_difference_in_changes_between_members_as_percent_of_their_mean_size": 138.5}, "rev-vdW-DF2 against r²SCAN+rVV10": {"on_each_member's_sign": {"agree": 2, "disagree": 0}, "on_each_pair's_order": {"agree": 1, "disagree": 0}, "mean_difference": 0.095, "mean_absolute_difference_as_percent_of_the_mean_size": 11.8, "mean_absolute_difference_in_changes_between_members_as_percent_of_their_mean_size": 69.2}, "RPBE against r²SCAN+rVV10": {"on_each_member's_sign": {"agree": 2, "disagree": 0}, "on_each_pair's_order": {"agree": 1, "disagree": 0}, "mean_difference": 0.685, "mean_absolute_difference_as_percent_of_the_mean_size": 85.1, "mean_absolute_difference_in_changes_between_members_as_percent_of_their_mean_size": 38.5}}}]}